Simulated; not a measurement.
{"formula": "ErAl3C3", "space_group": "P6_3/mmc", "property": "band gap", "method": {"name": "HSE06, without phonons or spin–orbit coupling", "program": "our DFT code", "known_error": "In our tests on six semiconductors with 4f electrons in the core, HSE06's gap was narrower than the measured one, mostly an edge of absorption, by 0.35 eV on average and by up to 0.6."}, "notes": ["Real 4f levels can lie within the gap, and absorb light below it.", "The remaining notes are on the crystal's structure and ground state.", "Er is calculated as trivalent, with its 4f electrons held in the core, so their moment and levels are left out. Its PAW file is pslibrary's, regenerated with an added f projector that was set by agreement with VASP."], "values": {"band_gap_eV": 0.62, "gap_type": "indirect", "valence_top_at": "Γ", "conduction_bottom_at": "M", "least_direct_gap_eV": 1.81, "least_direct_gap_at": "M"}, "structure": {"cell": {"a": 3.405, "c": 17.172}, "sites": [["Er", "2a", 0, 0, 0], ["Al", "2c", "1/3", "2/3", 0.25], ["Al", "4f", "1/3", "2/3", 0.6333], ["C", "2d", "1/3", "2/3", 0.75], ["C", "4f", "1/3", "2/3", 0.092]], "relaxed_in": "r²SCAN", "starting_structure": "a calculated one from the Materials Project"}, "ground_state": {"method": "r²SCAN", "program": "our DFT code", "energy_above_hull_meV_per_atom": 0, "band_gap_eV": 0.25, "magnetic_order_without_4f_moments": "none"}, "run_times": {"this_property": ["Our DFT code, HSE06 single point (14 atoms, 128 k-points): 23 s on 16 vCPUs (AMD EPYC)."]}}